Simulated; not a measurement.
{"formula": "Ta2Pd", "space_group": "Fmmm", "property": "relaxed structure and formation energy", "method": {"name": "r²SCAN", "program": "dft", "known_error": "On alloys and other crystals with few anions or none in our tests, it missed measured formation enthalpies by 0.05 eV per atom and volumes by 1.5% on average. Its competing phases and elements may have used any of our builds. Put on one zero, their energies agreed within 0.13 meV per atom in nine of ten, but about one magnetic run in fifty ended in another state."}, "notes": ["A learned potential took the relaxation's first steps, and DFT finished it. No distortion of lower symmetry was looked for, except any that an order of spins or orbitals brings, so the crystal may be unstable against one.", "The values with spin–orbit coupling rest on a further run, with no atom moved. All the others leave it out.", "The hull is built from a list of measured and predicted phases of these elements, in the same method. Most of those were relaxed by a learned potential and then loosely by DFT, which in a few left the potential's cell as it was.", "In our tests the cohesive energies of 22 transition metals missed by 0.4 eV per atom on average, and a compound carries its elements' errors in proportion.", "The states at the Fermi level are averaged over about 0.1 eV.", "The formation energy is relative to bcc Ta and fcc Pd (ferromagnetic in r²SCAN, unlike the real metal; the moments lower that metal by about 10 meV per Pd atom)."], "values": {"formation_energy_eV_per_atom": -0.232, "energy_above_hull_meV_per_atom": 36, "cohesive_energy_eV_per_atom": 6.9, "band_gap_eV": 0.0, "states_at_fermi_level_per_eV_per_atom": 0.74, "unenhanced_sommerfeld_coefficient_mJ_per_K2_per_mol_of_atoms": 1.74, "density_g_per_cm3": 15.48, "volume_Å3_per_atom": 16.74, "magnetic_order": "none", "formation_energy_with_spin_orbit_eV_per_atom": -0.231, "band_gap_with_spin_orbit_eV": 0.0, "states_at_fermi_level_with_spin_orbit_per_eV_per_atom": 0.75, "dimensions_of_bonding": 3, "is_polar": false, "nearest_neighbours_Å": {"Ta–Pd": 2.78}, "neighbours": {"Ta": "4 Pd (2 at 2.78 and 2 at 3.00 Å) and 8 Ta (4 at 2.81, 2 at 2.88 and 2 at 3.09 Å) [cuboctahedron]", "Pd": "8 Ta (4 at 2.78 and 4 at 3.00 Å) and 4 Pd at 2.81 Å [cuboctahedron]"}, "lowest_mixture_of_other_formulas": [{"formula": "Ta5Pd2", "space_group": "I4/mmm", "share_of_atoms": 0.583, "formation_energy_eV_per_atom": -0.228, "structure_is_from": "Alexandria"}, {"formula": "Ta3Pd2", "space_group": "I4/mmm", "share_of_atoms": 0.417, "formation_energy_eV_per_atom": -0.308, "structure_is_from": "OQMD"}], "energy_above_that_mixture_meV_per_atom": 30}, "structure": {"cell": {"a": 3.647, "b": 4.288, "c": 12.846}, "sites": [["Ta", "8i", 0, 0, 0.3368], ["Pd", "4a", 0, 0, 0]], "relaxed_in": "r²SCAN", "before_relaxation": {"source": "a calculated one, made by putting other elements into a structure from the Materials Project or the Crystallography Open Database and relaxing it with the learned potential PET-OMat", "space_group": "Fmmm", "cell": {"a": 3.547, "b": 4.407, "c": 13.124}, "sites": [["Ta", "8i", 0, 0, 0.3354], ["Pd", "4a", 0, 0, 0]]}}, "notes_on_the_results": {"notes": ["The crystal lies 36 meV per atom above another structure of this formula, one from OQMD in space group P4/nmm. That structure has a formation energy of −0.267 eV per atom and 16.9 Å³ per atom, and is listed with 6 atoms in its primitive cell. On its own mesh of k-points, that structure's gap is zero in r²SCAN.", "The relaxed crystal is itself among the listed phases, one built by analogy with a form of Nb₂Pd.", "No lower state came from starting with parallel or opposed spins."]}, "run_times": {"relaxation_and_ground_state": ["The learned potential PET-MAD, first guess at the structure, which DFT may not use (3 atoms): 20 s on 4 vCPUs (AMD EPYC).", "r²SCAN single point, 11 runs: from 4 s (3 atoms, 189 k-points, spin-polarised) to 13 s (6 atoms, 392 k-points, spin-polarised, light settings) on 4 vCPUs, summing to 83 s.", "r²SCAN relaxation (3 atoms, 768 k-points, 7 steps): 12 s on 4 vCPUs (Intel Xeon Platinum 8488C).", "r²SCAN relaxation (3 atoms, 4,608 k-points, 6 steps): 15 s on 16 vCPUs (AMD EPYC).", "r²SCAN single point with band energies (3 atoms, 1,125 k-points, bands at 711 k-points): 15 s on 4 vCPUs (Intel Xeon 6975P-C).", "r²SCAN single point with density of states (3 atoms, 3,087 k-points): 13 s on 4 vCPUs (Intel Xeon 6975P-C).", "r²SCAN+SOC single point with density of states (3 atoms, 3,087 k-points): 3 s on one H100 GPU.", "Together these used 14 vCPU-minutes and 3 s of an H100."]}}